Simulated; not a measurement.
{"formula": "NH4Gd(C2O4)2·H2O", "space_group": "P2/c", "property": "electric field gradients and quadrupole couplings", "method": {"name": "r²SCAN+rVV10", "program": "dft", "known_error": "In our tests on 74 crystals, none a known magnet or with a U, 83 quadrupole couplings lay typically 10% from the measured ones, but small ones can be far off, and in four salts with nearly degenerate d orbitals Fe's Mössbauer splittings were mostly 1.6 to 3 times too large."}, "notes": ["The gradients are for atoms at rest. Vzz is the tensor's principal value of largest size. A coupling is the size of eQVzz/h, for the isotope's tabulated quadrupole moment Q (Stone, IAEA, INDC(NDS)-0833, 2021). A site's number counts its element's sites in the structure's order.", "Spin–orbit coupling is left out, which can move the gradients at and beside Gd. In our tests it moved some heavy elements' by next to nothing, and Bi's in Bi₂Se₃ by over half.", "The gradient at Gd is less sure than the known error says: in our tests on three metals, Gd's was 0.4 to 1.6 times the measured one.", "The gradients are those of the magnetic state, whose order, uneven filling of the orbitals or slight distortion can give a site a gradient or an asymmetry that the structure's symmetry forbids. Where it makes a site's atoms differ, the largest is given. An NQR line leaves out the hyperfine field of that order, which would split it.", "Our tests had no ²H, and no ¹⁴N in a molecule. Where water or a CH₃, NH₃ or NH₄ group turns, a measured coupling is an average, and can be far smaller.", "The remaining notes are on the crystal's structure and ground state.", "The gap in r²SCAN+rVV10 is typically 20 to 30% too narrow, by our tests.", "r²SCAN+rVV10 can choose the wrong magnetic order, or give one to a crystal that really has none."], "caution": "The crystal's structure or ground state is in some doubt; see the notes after the results.", "values": {"sites": {"N": {"Vzz_1e21_V_per_m2": 0.2, "asymmetry": 0.11, "Vzz_axis": "at 35° to the line to its nearest atom, an H", "isotope": "14N", "quadrupole_coupling_size_MHz": 0.099, "highest_NQR_line_MHz": 0.077}, "H1": {"Vzz_1e21_V_per_m2": 2.78, "asymmetry": 0.0, "isotope": "2H", "quadrupole_coupling_size_MHz": 0.192, "highest_NQR_line_MHz": 0.144}, "H2": {"Vzz_1e21_V_per_m2": 2.76, "asymmetry": 0.01, "isotope": "2H", "quadrupole_coupling_size_MHz": 0.191, "highest_NQR_line_MHz": 0.144}, "H3": {"Vzz_1e21_V_per_m2": 3.63, "asymmetry": 0.15, "isotope": "2H", "quadrupole_coupling_size_MHz": 0.251, "highest_NQR_line_MHz": 0.197}, "Gd": {"Vzz_1e21_V_per_m2": -3.92, "asymmetry": 0.59, "isotope": "155Gd", "quadrupole_coupling_size_MHz": 120, "highest_NQR_line_MHz": 63.5}, "C1": {"Vzz_1e21_V_per_m2": 3.72, "asymmetry": 0.24}, "C2": {"Vzz_1e21_V_per_m2": 3.81, "asymmetry": 0.25}, "O1": {"Vzz_1e21_V_per_m2": -14.7, "asymmetry": 0.71, "isotope": "17O", "quadrupole_coupling_size_MHz": 9.1, "highest_NQR_line_MHz": 2.52}, "O2": {"Vzz_1e21_V_per_m2": -11.9, "asymmetry": 0.55, "isotope": "17O", "quadrupole_coupling_size_MHz": 7.35, "highest_NQR_line_MHz": 2.09}, "O3": {"Vzz_1e21_V_per_m2": -11.7, "asymmetry": 0.62, "isotope": "17O", "quadrupole_coupling_size_MHz": 7.22, "highest_NQR_line_MHz": 2.03}, "O4": {"Vzz_1e21_V_per_m2": -11.9, "asymmetry": 0.48, "isotope": "17O", "quadrupole_coupling_size_MHz": 7.37, "highest_NQR_line_MHz": 2.12}, "O5": {"Vzz_1e21_V_per_m2": -11.1, "asymmetry": 0.64, "isotope": "17O", "quadrupole_coupling_size_MHz": 6.88, "highest_NQR_line_MHz": 1.93}}}, "structure": {"cell": {"a": 8.024, "b": 6.019, "c": 12.01, "beta": 131.31}, "sites": [["N", "2e", 0, 0.01, 0.25], ["H", "4g", 0.047, 0.0867, 0.7037], ["H", "4g", 0.1324, 0.1077, 0.3328], ["H", "4g", 0.3891, 0.1114, 0.1669], ["Gd", "2f", 0.5, 0.6269, 0.25], ["C", "4g", 0.0332, 0.3878, 0.9868], ["C", "4g", 0.4164, 0.4056, 0.4507], ["O", "2f", 0.5, 1.0152, 0.25], ["O", "4g", 0.1195, 0.2549, 0.6046], ["O", "4g", 0.2356, 0.3558, 0.0584], ["O", "4g", 0.3233, 0.4084, 0.3167], ["O", "4g", 0.3848, 0.2631, 0.5117]], "relaxed_in": "r²SCAN+rVV10", "starting_structure": "a calculated one from the Materials Project"}, "ground_state": {"method": "r²SCAN+rVV10", "program": "dft", "energy_above_hull_meV_per_atom": 41, "magnetic_order": "ferromagnetic", "kind_of_order_is_decided_in_this_method": false}, "notes_on_the_results": {"notes": ["By Löwdin's projections, N's p orbital along the axis of Vzz holds 1.40 electrons, and the two across it 1.41 each on average. These counts move charge from anions to cations, so they compare only between sites with like neighbours, and to about 0.03 electron. In our tests an imbalance of under 0.2 electron followed the gradient poorly.", "The remaining notes are on the crystal's structure and ground state.", "The magnetic order is undecided, since the lowest states are too close to rank with confidence."]}, "run_times": {"this_property": ["r²SCAN+rVV10 single point with electric field gradients (42 atoms, 90 k-points, spin-polarised): 65 s on 16 vCPUs (AMD EPYC).", "r²SCAN+rVV10 single point (42 atoms, 90 k-points, spin-polarised): 75 s on 16 vCPUs (AMD EPYC).", "Together these used 37 vCPU-minutes."]}}